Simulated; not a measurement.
{"formula": "Cu2FeSe4", "space_group": "Imma", "property": "electric field gradients and quadrupole couplings", "method": {"name": "r²SCAN", "program": "dft", "known_error": "In our tests on 74 crystals, none a known magnet or with a U, 83 quadrupole couplings lay typically 10% from the measured ones, but small ones can be far off, and in four salts with nearly degenerate d orbitals Fe's Mössbauer splittings were mostly 1.6 to 3 times too large."}, "notes": ["The gradients are for atoms at rest. Vzz is the tensor's principal value of largest size. A coupling is the size of eQVzz/h, for the isotope's tabulated quadrupole moment Q (Stone, IAEA, INDC(NDS)-0833, 2021). A site's number counts its element's sites in the structure's order.", "The gradients are those of the magnetic state, whose order, uneven filling of the orbitals or slight distortion can give a site a gradient or an asymmetry that the structure's symmetry forbids. Where it makes a site's atoms differ, the largest is given. An NQR line leaves out the hyperfine field of that order, which would split it.", "The remaining notes are on the crystal's structure and ground state.", "Without a U, r²SCAN can turn an insulating sulfide or selenide with moments into a metal, as r²SCAN did GaV₄S₈ in our tests, though most such metals had no gap in HSE06 either.", "r²SCAN can give a metal moments that are too large, or that the real one lacks, and can choose the wrong order."], "caution": "Some of these results are doubtful; see the notes after them.", "values": {"sites": {"Cu1": {"Vzz_1e21_V_per_m2": -3.73, "asymmetry": 0.1, "Vzz_axis": "along c", "isotope": "63Cu", "quadrupole_coupling_size_MHz": 19.9, "highest_NQR_line_MHz": 9.94}, "Cu2": {"Vzz_1e21_V_per_m2": -0.74, "asymmetry": 0.32, "Vzz_axis": "along b", "isotope": "63Cu", "quadrupole_coupling_size_MHz": 3.96, "highest_NQR_line_MHz": 2.01}, "Fe": {"Vzz_1e21_V_per_m2": 2.05, "asymmetry": 0.12}, "Se1": {"Vzz_1e21_V_per_m2": -7.92, "asymmetry": 0.25}, "Se2": {"Vzz_1e21_V_per_m2": 7.87, "asymmetry": 0.37}}}, "structure": {"cell": {"a": 6.969, "b": 7.1, "c": 11.178}, "sites": [["Cu", "4a", 0, 0, 0], ["Cu", "4e", 0, 0.25, 0.608], ["Fe", "4c", 0.25, 0.25, 0.25], ["Se", "8h", 0, 0.0106, 0.2566], ["Se", "8i", 0.2288, 0.25, 0.0186]], "relaxed_in": "r²SCAN", "starting_structure": "a calculated one from the Alexandria database"}, "ground_state": {"method": "r²SCAN", "program": "dft", "energy_above_hull_meV_per_atom": 86, "magnetic_order": "antiferromagnetic"}, "notes_on_the_results": {"notes": ["At Cu2, a coarser mesh of k-points changes the gradient by 5%.", "By Löwdin's projections, Cu1's d orbitals hold 9.58 electrons, and dxy + dx²−y² − (dxz + dyz)/2 − dz² is −0.26, with z along the axis of Vzz; Cu2's d orbitals hold 9.68 electrons, and dxy + dx²−y² − (dxz + dyz)/2 − dz² is −0.03, with z along the axis of Vzz. These counts move charge from anions to cations, so they compare only between sites with like neighbours, and to about 0.03 electron. A positive imbalance makes Vzz more positive, but uneven p orbitals, which aren't counted, often outweigh it.", "At Fe, Se1 and Se2, a coarser mesh of k-points may change the gradient by up to a quarter, or by 0.04 × 10²¹ V/m² where it is small."]}, "run_times": {"this_property": ["r²SCAN single point with electric field gradients, 2 runs (14 atoms, spin-polarised): 83 s (300 k-points) and 3.5 min (9×9×9 k-mesh) on 16 vCPUs (Intel Xeon).", "r²SCAN single point (14 atoms, 300 k-points, spin-polarised): 2.5 min on 16 vCPUs (Intel Xeon).", "Together these used 2.0 vCPU-hours."]}}